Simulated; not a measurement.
{"formula": "Y3Mn2Ni7", "space_group": "R-3m", "property": "magnetic moments under pressure", "method": {"name": "r²SCAN, from cells of slightly less and more volume with the shape and atoms relaxed, at 0 K", "program": "dft", "known_error": "In our tests of r²SCAN on three strongly magnetic metals, the net moment's fall with pressure was within 12% of the measured one in two of them, but three times too small in YFe₂, and in 29 crystals whose d ln m/d ln V was 1 or more, another meta-GGA found no magnetic order in half, and typically differed by a factor of two in the rest."}, "notes": ["The remaining notes are on the crystal's structure and ground state.", "r²SCAN can give a metal moments that are too large, or that the real one lacks, and can choose the wrong order."], "structure": {"cell": {"a": 5.076, "c": 24.044}, "sites": [["Y", "3a", 0, 0, 0], ["Y", "6c", 0, 0, 0.1391], ["Mn", "6c", 0, 0, 0.3327], ["Ni", "3b", 0, 0, 0.5], ["Ni", "18h", 0.1657, 0.8343, 0.4159]], "relaxed_in": "r²SCAN", "starting_structure": "a calculated one from the Alexandria database"}, "values": {"log_moment_slope_with_log_volume": 0.7, "hydrostatic_bulk_modulus_GPa": 125}, "ground_state": {"method": "r²SCAN", "program": "dft", "energy_above_hull_meV_per_atom": 0, "magnetic_order": "antiferromagnetic"}, "notes_on_the_results": {"notes": ["With 2% less and more volume (steps of 0.02 in ln V), and the shape and atoms relaxed, in the same magnetic order, the pressure changes by +2.61 and −2.39 GPa, which is a bulk modulus of 125 GPa. Each 1% of volume changes a by 0.36% and c by 0.27%.", "The integral of the spin density's size, which is 0.93 μB per atom, changes by −1.41% when squeezed and by +1.40% when stretched, so d ln m/d ln V is 0.70."]}, "run_times": {"this_property": ["r²SCAN relaxation in a fixed cell, 5 runs (24 atoms, 256 k-points, spin-polarised): from 33 s (1 step) to 2.0 min (3 steps) on 16 vCPUs, summing to 6.0 min."]}}